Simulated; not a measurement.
{"formula": "Hf2N2Se", "space_group": "P6_3/mmc", "property": "point defect", "of": {"defect": "C on N's site"}, "method": {"name": "HSE06 supercell at one k-point, with the atoms held where r²SCAN left them after a search in PBEsol, and corrected for its size", "program": "VASP 6.6.1, with our DFT code for the band gap and the permittivities, and pydefect 0.10.1 for the correction"}, "notes": ["Charges from +3 to −1 were calculated, in a supercell of 70 atoms whose images lie 9.6 Å apart. There, at one mean-value k-point, away from Γ, VASP relaxed 14 defect structures with PBEsol, and then, with r²SCAN, the best at each charge that the defect held. A relaxation stops, often at its first step in the second functional, once it is predicted to gain under 4 meV more in the first or 8 meV in the second, and that gain is counted. One that runs out of steps may have up to 50 meV left. The size correction (after Kumagai and Oba) uses a static permittivity of 18 to 28 by axis.", "Only the nearest neighbours are listed, so longer bonds may be left out."], "caution": "Some of these results are doubtful; see the notes after them.", "structure": {"cell": {"a": 3.616, "c": 13.185}, "sites": [["Hf", "4f", "1/3", "2/3", 0.0981], ["N", "4f", "1/3", "2/3", 0.5659], ["Se", "2b", 0, 0, 0.25]], "relaxed_in": "r²SCAN", "starting_structure": "a calculated one from the Open Quantum Materials Database"}, "values": {"host_band_gap_eV": 1.47, "stable_charges": null, "transition_levels": [{"charges": "+2/0", "above_valence_band_eV": null, "below_conduction_band_eV": null}, {"charges": "0/-1", "above_valence_band_eV": 0.18, "below_conduction_band_eV": 1.29}]}, "ground_state": {"method": "r²SCAN", "program": "our DFT code", "energy_above_hull_meV_per_atom": 0, "magnetic_order": "none"}, "notes_on_the_results": {"notes": ["VASP then ran HSE06 on five of the defect's structures and on the perfect cell, with the atoms held. Those are the states that were stable in r²SCAN or might become so, and the hybrid hasn't tested any other charge. The valence-band top is the perfect cell's highest level, moved by r²SCAN's step from its k-point to the true top, and the gap of 1.5 eV is HSE06's by our DFT code. These values leave out spin–orbit coupling, which narrows the ground state's gap by 0.04 eV.", "At a charge of +1 it was run only without spin, between two states that have spin. So a lower state there may have been missed, and the level that skips it isn't settled.", "As the Fermi level rises through the gap, the defect's charge seems to go from +2 to 0, then −1. (+2/0) isn't settled, and came out 0.09 eV above the valence-band top and 1.37 eV below the conduction-band bottom. It takes more than one electron at once, but there the charge +1 lies 0.08 eV higher, so near that a negative U isn't shown. (0/−1) lies 0.18 eV above the valence-band top and 1.29 eV below the conduction-band bottom.", "Counting from the valence-band top, the study from r²SCAN's energies, in the same gap, has (0/−1) at 0.27 eV.", "At a charge of −1, it has 4 Hf at 2.14 Å, where N had 4 Hf at 2.13 to 2.16 Å. At a charge of 0, with one unpaired electron and 33% of the atoms' spin on one C, it has 4 Hf at 2.17 to 2.20 Å, where N had 4 Hf at 2.13 to 2.16 Å. At a charge of +2, with one unpaired electron and 55% of the atoms' spin on one C and one N, it has 1 N at 1.45 Å and 2 Hf at 2.14 to 2.21 Å, where N had 4 Hf at 2.13 to 2.16 Å (of which 2 Hf are now 2.48 Å away), and lies 0.6 Å off the site.", "At a charge of +3, HSE06 leaves a force of 1.0 eV/Å, net of any in the perfect cell, on an atom of a localised state that misses being stable by 0.21 eV, so that state might gain up to some tenths of an eV by relaxing.", "That near the valence-band top, and at so high a charge, (+2/0) may not lie in the gap at all, given the error of the correction for the cell's size.", "The remaining notes are on the crystal's structure and ground state.", "An estimate puts this formula's other structure higher. It rests on a stored DFT result in VASP's r²SCAN+rVV10, shifted by a fit to the scale of our DFT code's r²SCAN. Only the shift depends on a structure that a learned potential relaxed.", "At its size, the gap in r²SCAN is typically 20 to 40% too narrow, by our tests, and can be under half the real one."], "on_the_method": {"known_error": "Only two deep acceptors' levels were checked, which were 0.06 and 0.13 eV deeper than measured."}}, "run_times": {"this_property": ["Our DFT code, r²SCAN single point (10 atoms, 98 k-points): 5 s on 4 vCPUs (AMD EPYC).", "Our DFT code, HSE06 single point with band energies (10 atoms, 128 k-points, bands at 1 k-point): 47 s on 16 vCPUs (AMD EPYC).", "Our DFT code, r²SCAN single point with band energies (10 atoms, 192 k-points, bands at 4 k-points): 5 s on 4 vCPUs (AMD EPYC).", "Our DFT code, r²SCAN DFPT Γ-point phonons, permittivity and Born charges with their ground state (10 atoms, 128 k-points, further k-points of its own for the field's response): 25 s on 16 vCPUs (AMD EPYC).", "pydefect, finite-size charge corrections, 20 runs: 2 to 3 s each on 4 vCPUs, summing to 56 s.", "Its runs, timed or not, include those on the perfect crystal, and the semilocal search for the defect's structures."]}}